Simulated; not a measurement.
{"formula": "Gd2O2Te", "space_group": "I4/mmm", "property": "lattice thermal conductivity", "of": {"temperature_K": 300}, "method": {"name": "the phonons' Boltzmann equation with three-phonon, four-phonon and isotope scattering but none by spins, and wave-like tunnelling between branches, on forces from r²SCAN", "program": "The DFT code, phono3py 4.13 and FourPhonon 1.3, with our own scripts for the force constants", "known_error": "In our test of r²SCAN near 300 K on 44 crystals that are bonded in three dimensions, it lay typically 13% above single crystals' measured values and 50% above polycrystals', and one in ten was off by a factor of 2. None of those was a metal or a magnet, or held hydrogen."}, "notes": ["The conductivity is a mean over directions, for the perfect lattice as it is at 0 K, whether or not that survives to this temperature.", "The force constants were fitted to the forces in 62 randomly displaced supercells, with Born charges found by perturbation theory with PBEsol, on the crystal as relaxed in that.", "The strongest bonds set the cubic forces' share, which says little of a loosely held atom.", "The carriers' medians are weighted by the heat that each mode carries, and that of the free path needn't be the product of the other two. These medians follow whichever modes still carry the heat, so more scattering can raise them.", "The carriers' speed along a direction is only its part that way, and the figures that name no direction are of the mean.", "Branches are counted from the lowest at each wavevector.", "The phonons' mesh has 2,890 wavevectors, and a listed mode's share of the heat is that of all its equivalent wavevectors together. The modes nearest Γ also stand for the longer waves that the mesh misses, so their shares, and those of the lowest frequencies, depend on the mesh.", "Tunnelling between branches is in the conductivity, and is left out of the shares of the heat and of the medians.", "The heat capacity and the diffusivity too are the vibrations' alone.", "Wavevectors q are in the reciprocal axes of the conventional cell.", "The values leave out spin–orbit coupling.", "The remaining notes are on the crystal's structure and ground state.", "The gap in r²SCAN is typically 20 to 30% too narrow, by our tests.", "r²SCAN can choose the wrong magnetic order, or give one to a crystal that really has none."], "caution": "The crystal's structure or ground state is in some doubt; see the notes after the results.", "structure": {"cell": {"a": 3.963, "c": 12.617}, "sites": [["Gd", "4e", 0, 0, 0.3388], ["O", "4d", 0, 0.5, 0.25], ["Te", "2a", 0, 0, 0]], "relaxed_in": "r²SCAN", "starting_structure": "a measured one from the Crystallography Open Database"}, "values": {"conductivity_W_per_m_K": 5.1, "conductivity_by_axis_W_per_m_K": {"a": 6.7, "b": 6.7, "c": 2.0}, "isotopically_pure_conductivity_W_per_m_K": 5.1, "conductivity_in_100_nm_grains_W_per_m_K": 4.1, "conductivity_by_axis_within_one_100_nm_grain_W_per_m_K": {"a": 5.5, "b": 5.5, "c": 1.2}, "frequency_below_which_heat_is_carried_in_100_nm_grains_cm-1": {"50%": 99, "90%": 405}, "percent_of_heat_by_the_lowest_three_branches_in_100_nm_grains": 41, "lattice_thermal_diffusivity_mm2_per_s": 2.8, "isochoric_heat_capacity_MJ_per_m3_K": 1.82, "heat_carriers": {"median_free_path_nm": 6.5, "median_speed_km_per_s": 2.4, "median_lifetime_ps": 3.2, "percent_of_heat_capacity_that_carries_half_the_heat": 11}, "heat_carriers_along_the_best_direction": {"median_speed_km_per_s": 1.9, "median_lifetime_ps": 3.0, "percent_of_heat_capacity_that_carries_half_the_heat": 7.2}, "heat_carriers_along_the_worst_direction": {"median_speed_km_per_s": 1.9, "median_lifetime_ps": 16, "percent_of_heat_capacity_that_carries_half_the_heat": 0.24}, "frequency_below_which_heat_is_carried_cm-1": {"50%": 82, "90%": 398}, "percent_of_heat_by_frequency_cm-1": {"0 to 50": 33, "50 to 100": 26, "100 to 150": 10, "150 to 200": 5, "200 to 250": 0, "250 to 300": 0, "300 to 350": 5, "350 to 400": 13, "400 to 450": 5, "over 450": 4}, "percent_of_heat_by_branch": {"1": 13, "2": 22, "3": 15, "4": 5, "5": 4, "6": 2, "7 to 15": 38}, "modes_that_carry_the_most_heat": [{"branch": 3, "at": "q = (1/17, 0, 0)", "equivalent_wavevectors": 4, "frequency_cm-1": 24, "speed_km_per_s": 4.7, "lifetime_ps": 80, "percent_of_heat": 4.1}, {"branch": 2, "at": "q = (1/17, 0, 1/5)", "equivalent_wavevectors": 8, "frequency_cm-1": 19, "speed_km_per_s": 2.6, "lifetime_ps": 130, "percent_of_heat": 3.5}, {"branch": 3, "at": "q = (0, 0, 1/5)", "equivalent_wavevectors": 2, "frequency_cm-1": 20, "speed_km_per_s": 3.8, "lifetime_ps": 82, "percent_of_heat": 1.5}, {"branch": 2, "at": "q = (1/17, 0, 0)", "equivalent_wavevectors": 4, "frequency_cm-1": 14, "speed_km_per_s": 2.7, "lifetime_ps": 91, "percent_of_heat": 1.5}, {"branch": 3, "at": "q = (1/17, 1/17, 0)", "equivalent_wavevectors": 4, "frequency_cm-1": 32, "speed_km_per_s": 4.2, "lifetime_ps": 37, "percent_of_heat": 1.3}, {"branch": 2, "at": "q = (1/17, 1/17, 0)", "equivalent_wavevectors": 4, "frequency_cm-1": 21, "speed_km_per_s": 2.9, "lifetime_ps": 74, "percent_of_heat": 1.2}, {"branch": 3, "at": "q = (1/17, 0, 1/5)", "equivalent_wavevectors": 8, "frequency_cm-1": 28, "speed_km_per_s": 3.9, "lifetime_ps": 16, "percent_of_heat": 1.0}, {"branch": 2, "at": "q = (2/17, 0, 2/5)", "equivalent_wavevectors": 8, "frequency_cm-1": 36, "speed_km_per_s": 2.4, "lifetime_ps": 57, "percent_of_heat": 0.9}], "heat_capacity_weighted_anharmonic_linewidth_percent_of_frequency": 2.1, "cubic_forces_at_classical_thermal_displacements_percent_of_harmonic": 15, "four_phonon_percent_of_heat_carrying_phonons_scattering": 9, "tunnelling_percent_of_conductivity": 3}, "ground_state": {"method": "r²SCAN", "program": "dft", "energy_above_hull_meV_per_atom": 0, "magnetic_order": "antiferromagnetic"}, "notes_on_the_results": {"notes": ["The forces are those of the antiferromagnetic state that was calculated, at 0 K. Its spins then have less symmetry than the crystal, so the fit averages the force constants over their domains, and misses the harmonic forces by 1.4%. Heat that the spins carry is left out, and so is their scattering of phonons. That scattering would lower the lattice's part, above all where the spins are disordered. In our test at 300 K, MnF₂, MnO and MnTe, and NiO and Fe₂O₃ with a U, came out at 0.7 to 1.4 times their measured conductivities, but Cr₂O₃ at 3.4 times.", "The conductivity would be 13% higher without four-phonon scattering, and 8% lower in the relaxation-time approximation.", "Our own correction for the longest sound waves, which phono3py's mesh samples poorly, gives 6% of the conductivity.", "The grains' walls are taken to scatter every phonon. The conductivity in grains includes 0.15 W/(m K) of tunnelling, which was calculated again with the walls' scattering added to the modes' widths. The values by axis within one grain include tunnelling.", "By the fitted force constants, the lowest optical mode at Γ is 66 cm⁻¹, moving the atoms mostly perpendicular to c, with 73% of its kinetic energy on Te and 26% on Gd; and the lowest mode of the waves that double the cell, at q = (1/2, 0, 1/2), is 12 cm⁻¹, moving the atoms mostly perpendicular to c, with 100% of its kinetic energy on Te. Under 40 cm⁻¹ the fit can be off by tens of cm⁻¹, and can hide a weak instability. A mode can be low because its atoms are heavy, so these shares needn't show which atom is held most loosely.", "A separate calculation of its harmonic spectrum, by frozen waves, found no imaginary mode at its own wavevectors.", "The remaining notes are on the crystal's structure and ground state.", "In rougher runs, whose k-points may differ, another magnetic order lies only 0.4 meV per Gd above the one that is given, and has a gap in r²SCAN that is about 0.3 eV narrower."]}, "run_times": {"this_property": ["Drawing of randomly displaced supercells: 1 s on 4 vCPUs (Intel Xeon).", "r²SCAN single point, 66 runs (spin-polarised): from 13 s (30 atoms, 2×2×2 k-mesh) to 69 s (50 atoms, 16 k-points) on 16 vCPUs (AMD EPYC), summing to 35 min.", "PBEsol single point, 2 runs (10 atoms, spin-polarised): 8 s (48 k-points) and 18 s (200 k-points) on 4 vCPUs (AMD EPYC).", "PBEsol relaxation (10 atoms, 48 k-points, spin-polarised, 6 steps): 15 s on 4 vCPUs (AMD EPYC).", "PBEsol single point with band energies (10 atoms, 200 k-points, bands at 63 k-points, spin-polarised): 11 s on 16 vCPUs (AMD EPYC).", "PBEsol single point with band energies (10 atoms, 200 k-points, bands at 22 k-points, spin-polarised): 18 s on 4 vCPUs (AMD EPYC).", "PBEsol DFPT permittivity and Born charges with their ground state (10 atoms, 144 k-points, 1,600-point k-mesh for the field's response in a reduced basis, spin-polarised): 5.8 min on 16 vCPUs (AMD EPYC).", "phono3py and FourPhonon, phonon Boltzmann transport with three-phonon scattering and randomly sampled four-phonon processes, after a fit of force constants to given forces (5 atoms, 2,890 three-phonon q-points): 3.9 min on 16 vCPUs (Intel Xeon).", "Together these used 12 vCPU-hours."]}}